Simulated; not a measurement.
{"formula": "Bi6NbO12", "space_group": "R-3", "property": "Bader charges", "method": {"name": "r²SCAN, with Bader's analysis of the density", "program": "our DFT code", "known_error": "In our tests on over 100 crystals, our DFT code's and VASP's mean charges of an element differed by 0.01 e in the median, and by about 0.3 e at most, in perchlorates, where our DFT code's match a calculation with all the electrons."}, "notes": ["A Bader charge is not an oxidation state: in a salt it's usually smaller, and in an alloy it also counts how the atoms share the space.", "Our own script averages the atoms' charges, and gives any maximum of the density on a bond between two like atoms of a non-metal or metalloid to those atoms.", "Electrons between the atoms, as in an electride, count as an atom's unless the density has a maximum there.", "The values leave out spin–orbit coupling."], "structure": {"cell": {"a": 10.321, "c": 9.462}, "sites": [["Bi", "18f", 0.0465, 0.2418, 0.6626], ["Nb", "3a", 0, 0, 0], ["O", "18f", 0.0412, 0.1772, 0.8824], ["O", "18f", 0.039, 0.2021, 0.3845]], "relaxed_in": "r²SCAN", "starting_structure": "a calculated one from the Alexandria database"}, "values": {"mean_charges_e": {"Bi": 1.99, "Nb": 2.86, "O": -1.23}, "mean_basin_volumes_Å3": {"Bi": 18.4, "Nb": 9.1, "O": 14.3}}, "ground_state": {"method": "r²SCAN", "program": "our DFT code", "energy_above_hull_meV_per_atom": 47, "magnetic_order": "none"}, "notes_on_the_results": {"notes": ["The remaining notes are on the crystal's structure and ground state.", "The ground state's Fermi level lies about 0.2 eV below a gap of about 3.1 eV, with 1 hole between them for every 19 atoms."]}, "run_times": {"this_property": ["Our DFT code, r²SCAN single point with Bader charges (19 atoms, 325 k-points): 29 s on 16 vCPUs (Intel Xeon)."]}}